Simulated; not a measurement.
{"formula": "TlPu2O6", "space_group": "P312", "property": "electric field gradients and quadrupole couplings", "method": {"name": "r²SCAN+U (U = 1 eV on Pu)", "program": "dft", "known_error": "In our tests on 74 crystals, none a known magnet or with a U, 83 quadrupole couplings lay typically 10% from the measured ones, but small ones can be far off, and in four salts with nearly degenerate d orbitals Fe's Mössbauer splittings were mostly 1.6 to 3 times too large."}, "notes": ["The gradients are for atoms at rest. Vzz is the tensor's principal value of largest size. A coupling is the size of eQVzz/h, for the isotope's tabulated quadrupole moment Q (Stone, IAEA, INDC(NDS)-0833, 2021). A site's number counts its element's sites in the structure's order.", "Spin–orbit coupling is left out, which can move the gradients at and beside Tl and Pu. In our tests it moved some heavy elements' by next to nothing, and Bi's in Bi₂Se₃ by over half.", "We haven't compared a gradient at Tl with measurement, so the known error doesn't cover it.", "The gradients are those of the magnetic state, whose order, uneven filling of the orbitals or slight distortion can give a site a gradient or an asymmetry that the structure's symmetry forbids. Where it makes a site's atoms differ, the largest is given. An NQR line leaves out the hyperfine field of that order, which would split it.", "The remaining notes are on the crystal's structure and ground state.", "With spin–orbit coupling a gap in r²SCAN+U is usually too narrow, so it needn't be nearer the real one than the gap without.", "r²SCAN+U can choose the wrong magnetic order, or give one to a crystal that really has none.", "With a U, an order of the f orbitals can distort a crystal far more than it really does."], "caution": "Some of these results are doubtful; see the notes after them.", "structure": {"cell": {"a": 5.849, "c": 4.488}, "sites": [["Tl", "1a", 0, 0, 0], ["Pu", "1d", "1/3", "2/3", 0.5], ["Pu", "1f", "2/3", "1/3", 0.5], ["O", "6l", 0.0092, 0.349, 0.2668]], "relaxed_in": "r²SCAN+U (U = 1 eV on Pu)", "starting_structure": "a calculated one from the Open Quantum Materials Database"}, "values": {"sites": {"Tl": {"Vzz_1e21_V_per_m2": 7.38, "asymmetry": 0.0}, "Pu1": {"Vzz_1e21_V_per_m2": null}, "Pu2": {"Vzz_1e21_V_per_m2": null}, "O": {"Vzz_1e21_V_per_m2": 5.7, "asymmetry": 0.7, "Vzz_axis": "towards a neighbouring Tl", "isotope": "17O", "quadrupole_coupling_size_MHz": 3.53, "highest_NQR_line_MHz": 0.981}}}, "ground_state": {"method": "r²SCAN+U", "program": "dft", "energy_above_hull_meV_per_atom": 247, "magnetic_order": "antiferromagnetic"}, "notes_on_the_results": {"notes": ["In 10²¹ V/m², Vzz comes out as +52.8 (asymmetry 0.00) at Pu1 and +69.7 (asymmetry 0.00) at Pu2. That isn't given as a value, since the f shell may be partly filled, and this calculation can't be relied on for which of its orbitals are filled.", "By Löwdin's projections, O's p orbital along the axis of Vzz holds 1.51 electrons, and the two across it 1.63 each on average. These counts move charge from anions to cations, so they compare only between sites with like neighbours, and to about 0.03 electron. In our tests an imbalance of under 0.2 electron followed the gradient poorly.", "The remaining notes are on the crystal's structure and ground state.", "The crystal's structure is within 0.1 Å of space group P-31m.", "The crystal's relaxation began in space group P-31m with 9 atoms in the primitive cell, and didn't keep that symmetry.", "The ground state's moments on plutonium are the spins alone, without the orbital moments that spin–orbit coupling brings. The real moments on plutonium, and their order, may be quite different, or they may vanish.", "The electrons with a U may settle in several states, and this is the lowest that a search found in this cell."]}, "run_times": {"this_property": ["r²SCAN+U single point with electric field gradients (18 atoms, 245 k-points, spin-polarised): 34 s on 16 vCPUs (Intel Xeon).", "r²SCAN+U single point (18 atoms, 245 k-points, spin-polarised): 36 s on 16 vCPUs (Intel Xeon).", "Together these used 19 vCPU-minutes."]}}